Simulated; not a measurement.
{"formula": "CrAl", "space_group": "P4/nmm", "property": "band gap", "method": {"name": "HSE06, without phonons or spin–orbit coupling", "program": "dft", "known_error": "In our tests HSE06 closed several narrow gaps, of up to 0.3 eV, and an optical one of 0.75 eV. A zero can also be false where the real crystal has a lower symmetry."}, "notes": ["The remaining notes are on the crystal's structure and ground state.", "r²SCAN puts the magnetic metals Cr, Fe and Co too low in energy beside many of their compounds, so one that has been made can seem unstable, most of all where that element is among its competing phases.", "r²SCAN can give a metal moments that are too large, or that the real one lacks, and can choose the wrong order."], "structure": {"origin_choice": 2, "cell": {"a": 3.034, "c": 5.914}, "sites": [["Cr", "2c", 0.25, 0.25, 0.1121], ["Al", "2c", 0.25, 0.25, 0.6392]], "relaxed_in": "r²SCAN", "starting_structure": "a calculated one from the Alexandria database"}, "values": {"band_gap_eV": 0.0}, "ground_state": {"method": "r²SCAN", "program": "dft", "energy_above_hull_meV_per_atom": 138, "band_gap_eV": 0.0, "magnetic_order": "antiferromagnetic"}, "notes_on_the_results": {"notes": ["The remaining notes are on the crystal's structure and ground state.", "The crystal lies 138 meV per atom above another structure of this formula, one built by analogy with a form of MnAl, in space group Pm-3m."]}, "run_times": {"this_property": ["HSE06 single point with band energies (4 atoms, 405 k-points, bands at 6 k-points, spin-polarised): 23 s on 16 vCPUs (AMD EPYC).", "HSE06 single point (4 atoms, 405 k-points, spin-polarised): 24 s on 16 vCPUs (AMD EPYC).", "Together these used 13 vCPU-minutes."]}}